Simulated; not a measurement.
{"formula": "BeO", "space_group": "P6_3mc", "property": "a dopant's or impurity's charge states, levels and formation energy", "of": {"defect": "B on Be's site"}, "series": ["Guests on Be's site in BeO (P6_3mc)", "B on Be's site in different crystals"], "results": {"r²SCAN": {"method": {"name": "r²SCAN supercell at one k-point, searched from several starting structures in PBEsol, with more supplied afterwards, corrected for its size, and set against HSE06's band edges, with the energies of the states that are stable or nearly so from a larger supercell of 224 atoms", "program": "VASP 6.6.1 for the supercells and the alignment of the band edges, and our DFT code for the host's permittivities, gap in HSE06 and competing phases, with our own scripts for the search, the relaxations and the size correction", "known_error": "As it's run here, 16 levels of single donors were 0.12 eV from measured ones on average, or 39% of their mean depth. It gave no value for 4 more, which may be the harder ones. The tests of the method as it's run here weren't blind: the calculation, and our rules for which values count, were refined after results on those cases had been seen, though nothing was fitted to them. With earlier builds and no larger supercell, a blind test missed our pass mark on 20 donors, whose depths were 0.15 eV from measured ones on average (75% of the mean depth). Formation energies were checked only for 8 interstitial 3d metals in Si, and were 0.43 eV (16%) from measured ones on average, and mostly too low.", "formation_energies": "They are VASP's, all raised by 0.01 eV, which is our DFT code's difference from it on single points at a charge of +1, each with its own elements. That is because VASP's PAW files here are lighter. At a charge of −4 the shifted energy still lies about 0.12 eV above our DFT code's."}, "values": {"host_band_gap_in_HSE06_eV": 9.56, "stable_charges": [1, -1, -3, -4], "further_charges_may_be_stable": true, "transition_levels": [{"charges": "+1/-1", "above_valence_band_eV": 7.53, "below_conduction_band_eV": 2.04}, {"charges": "-1/-3", "above_valence_band_eV": 8.49, "below_conduction_band_eV": 1.07}, {"charges": "-3/-4", "above_valence_band_eV": 8.88, "below_conduction_band_eV": 0.68}], "formation_energy_with_fermi_level_at_valence_band_top_eV": {"+1": -3.91, "0": 4.18, "-1": 11.14, "-2": 19.98, "-3": 28.13, "-4": 37.01}, "formation_energy_with_fermi_level_in_mid_gap_eV": 0.87, "growth_for_these_energies": {"favours_the_defect": "most", "chemical_potentials_from_elements_at_0_K_eV": {"B": -0.18, "Be": -1.75}, "in_equilibrium_with": ["solid B₆O from the Materials Project", "solid BeB₂O₄ from our own calculations"]}, "unpaired_electrons": {"+1": 0, "-1": 0, "-3": 0, "-4": 1}, "capture_of_a_carrier": {"charge_before": -3, "captures": "hole", "zero_phonon_line_eV": 8.15, "relaxation_energy_eV": 2.29, "mean_phonon_energy_meV": 85, "huang_rhys_factor": null, "classical_barrier_to_nonradiative_capture_eV": 3.74, "emission_peak_if_radiative_eV": 5.86, "emission_width_at_300_K_eV": 1.08}}, "bader_charges": {"method": "Bader's partition of r²SCAN's density in our DFT code, on VASP's structures and spins, in units of e. They are usually much smaller than formal charges.", "by_the_cell's_charge": {"+1": {"guest": 2.42, "atom_that_it_replaces": 1.76, "nearest_neighbours": [{"element": "O", "count": 4, "mean_charge": -1.71, "in_the_perfect_crystal": -1.76}]}, "−1": {"guest": 0.83, "atom_that_it_replaces": 1.76, "nearest_neighbours": [{"element": "Be", "count": 2, "mean_charge": 1.74, "in_the_perfect_crystal": 1.76}, {"element": "O", "count": 3, "mean_charge": -1.71, "in_the_perfect_crystal": -1.76}]}, "−3": {"guest": -0.72, "atom_that_it_replaces": 1.76, "nearest_neighbours": [{"element": "O", "count": 1, "mean_charge": -1.74, "in_the_perfect_crystal": -1.76}]}, "−4": {"guest": -1.47, "atom_that_it_replaces": 1.76, "nearest_neighbours": [{"element": "Be", "count": 1, "mean_charge": 1.73, "in_the_perfect_crystal": 1.76}, {"element": "O", "count": 1, "mean_charge": -1.77, "in_the_perfect_crystal": -1.76}]}}}, "second_code": {"method": "Our DFT code repeated the stable states in r²SCAN as single points on VASP's structures and spins, with its own PAW files and its own energies of the elements. It then searched each for a lower electronic state, with the spin free and the atoms held. The structures, the band edges, any change in a larger supercell and any hydrogen-like estimate are taken from the first calculation, so those aren't checked.", "levels_above_valence_band": {"(+1/−1)": {"VASP_eV": 7.53, "dft_eV": 7.52, "difference_as_percent_of_the_gap": -0.1}, "(−1/−3)": {"VASP_eV": 8.49, "dft_eV": 8.45, "difference_as_percent_of_the_gap": -0.4}, "(−3/−4)": {"VASP_eV": 8.88, "dft_eV": 8.86, "difference_as_percent_of_the_gap": -0.3}}, "formation_energy_from_the_elements_in_mid_gap": {"VASP_eV": 2.44, "dft_eV": 2.45, "difference_as_percent": 0.5}, "search_by_charge": {"+1": "It found no state more than 0.05 eV lower.", "−1": "It found no state more than 0.05 eV lower.", "−3": "It found no state more than 0.05 eV lower.", "−4": "It found no state more than 0.05 eV lower."}}, "g0w0": {"method": "Our DFT code ran G₀W₀ from r²SCAN, without spin–orbit coupling, on the host's own cell, with a k-mesh of 5×5×3, and on the defect's closed shells, with the supercell's 104 sites and one k-point. A closed shell's quasiparticle gives the level with the atoms held, and our own code corrects that for the cell's size, taking its charge as a point. VASP's energy of the relaxation that follows is added where an electron leaves, and subtracted where one arrives. A level that takes several electrons at once is the mean of its steps. These levels weren't converged in the cell's size or checked against measurements, and a d or f level can depend strongly on the functional from which G₀W₀ starts.", "host's_gap_eV": 11.27, "levels": {"(−3/−4)": {"r²SCAN's_level_as_percent_of_HSE06's_gap": 93, "G₀W₀'s_level_above_its_valence_band_eV": 9.93, "as_percent_of_its_gap": 88, "steps": [{"from_charge": -3, "to_charge": -4, "G₀W₀'s_level_with_the_atoms_held_eV": 12.39, "r²SCAN's_relaxation_energy_eV": 1.79, "change_in_a_larger_supercell_eV": -0.68}]}}}}, "HSE06": {"method": {"name": "HSE06 supercell at one k-point, with the atoms relaxed from where r²SCAN left them after a search in PBEsol, and from the structures that were supplied afterwards, and corrected for its size, with r²SCAN's changes of energy in a larger supercell of 224 atoms", "program": "Our DFT code, after the semilocal runs in VASP 6.6.1, with our own scripts for the search, the relaxations and the size correction", "known_error": "As it's run here, 19 levels of single donors were 0.10 eV from measured ones on average, or 32% of their mean depth. It gave no value for 1 more, which may be the harder ones. The tests of the method as it's run here weren't blind: the calculation, and our rules for which values count, were refined after results on those cases had been seen, though nothing was fitted to them. With an earlier build of VASP, no larger supercell and the atoms held, a blind test missed our pass mark on 20 donors, whose depths were 0.13 eV from measured ones on average (59% of the mean depth)."}, "values": {"host_band_gap_eV": 9.56, "stable_charges": [1, -1, -3, -4], "further_charges_may_be_stable": true, "transition_levels": [{"charges": "+1/-1", "above_valence_band_eV": 7.41, "below_conduction_band_eV": 2.16}, {"charges": "-1/-3", "above_valence_band_eV": 8.32, "below_conduction_band_eV": 1.24}, {"charges": "-3/-4", "above_valence_band_eV": 8.84, "below_conduction_band_eV": 0.73}]}}, "DD-RSH-CAM": {"method": {"name": "DD-RSH-CAM supercell at one k-point, with the atoms relaxed from where r²SCAN left them after a search in PBEsol, and from the structures that were supplied afterwards, and corrected for its size, with r²SCAN's changes of energy in a larger supercell of 224 atoms", "program": "Our DFT code, after the semilocal runs in VASP 6.6.1, with our own scripts for the search, the relaxations and the size correction", "known_error": "As it's run here, 20 levels of single donors were 0.15 eV from measured ones on average, or 50% of their mean depth, and mostly too deep. The tests of the method as it's run here weren't blind: the calculation, and our rules for which values count, were refined after results on those cases had been seen, though nothing was fitted to them. With an earlier build of VASP, no larger supercell and the atoms held, a blind test missed our pass mark on 17 donors, whose depths were 0.19 eV from measured ones on average (79% of the mean depth)."}, "values": {"host_band_gap_eV": 11.66, "stable_charges": [1, -1, -3, -4], "further_charges_may_be_stable": true, "transition_levels": [{"charges": "+1/-1", "above_valence_band_eV": 8.92, "below_conduction_band_eV": 2.74}, {"charges": "-1/-3", "above_valence_band_eV": 9.69, "below_conduction_band_eV": 1.97}, {"charges": "-3/-4", "above_valence_band_eV": 10.16, "below_conduction_band_eV": 1.5}]}}}, "agreement": "The functionals r²SCAN, HSE06 and DD-RSH-CAM agree that this defect can turn positive (a donor level) or negative (an acceptor level), and that it is stable at a charge of +1, −1, −3 and −4. A level counts here however deep it is, and needn't dope the crystal. Further charges may be stable in each. Of the levels that can be compared, (−1/−3) differs most: r²SCAN, HSE06 and DD-RSH-CAM put it 89%, 87% and 83% of the way up their gaps, and differ by 6% of the gap. These results aren't independent: they share the structures that were supplied, the hybrids otherwise start from r²SCAN's structures and spins, or from each other's, and try no other charge, and r²SCAN takes HSE06's band edges.", "formation_energy_from_the_elements_in_mid_gap": {"about": "The guest comes from its element at 0 K, and any atom that it replaces returns to its own, so no compound limits their chemical potentials. The Fermi level is in the middle of HSE06's gap, and each method has its own lowest charge there. The elements have r²SCAN's structures and magnetic orders in each method, but for weak moments and moves worth under 0.05 eV, and any change that r²SCAN found in a larger supercell is added in each. Unless it's noted otherwise, the r²SCAN and rev-vdW-DF2 values are VASP's, shifted by our DFT code's difference from it on single points in r²SCAN. The HSE06 value comes from the same code and supercells as its levels, with no dispersion forces. The rev-vdW-DF2 value comes from single points in VASP on r²SCAN's structures and spins, at each charge within 0.5 eV of the lowest in r²SCAN. HSE06's and rev-vdW-DF2's formation energies haven't been checked against measurements.", "r²SCAN": {"program": "VASP, shifted towards our DFT code", "charge": 1, "energy_eV": 2.45}, "HSE06": {"program": "our DFT code", "charge": 1, "energy_eV": 2.41, "by_charge_with_fermi_level_at_valence_band_top_eV": {"+1": -2.38, "−1": 12.44, "−3": 29.08, "−4": 37.92}}, "rev-vdW-DF2": {"program": "VASP, shifted towards our DFT code", "charge": 1, "energy_eV": 2.42}, "agreement": {"on_the_sign": "they agree", "spread_eV": 0.04, "spread_as_percent_of_the_mean_size": 2}}, "explaining_quantities": {"about": "These are for the first supercell, and the charges that came out stable, except those whose energy is only an estimate. Each functional relaxes from the last one's structure, and stops once it's predicted to gain under 8 meV more (16 in r²SCAN, after its first step), so distances may be a few hundredths of an Å off its own minimum, or still the last one's. One k-point can split bonds that should be equal, by as much as 6% for a soft centre in a narrow gap, and so a splitting of that size doesn't show a real distortion. A guest's move off its site may be false too. Orbitals are Kohn–Sham ones at the supercell's one k-point, which misses the band edges, and count from that functional's own valence-band top with no correction for the cell's charge, so they aren't transition levels. The nearest atoms needn't all be bonded.", "host_band_edges_on_r²SCAN's_structure_with_the_mean_potentials_aligned": {"r²SCAN": {"valence_band_top_eV": 0.0, "conduction_band_bottom_eV": 8.57}, "HSE06": {"valence_band_top_eV": -0.89, "conduction_band_bottom_eV": 8.67}}, "host_static_permittivity_in_r²SCAN_principal_values": [6.7, 6.7, 7.5], "r²SCAN": {"moments_and_shares": "within VASP's atomic spheres", "nearest_atoms_of_the_replaced_atom_Å": {"O": [1.64, 1.64, 1.64, 1.65]}, "by_charge": {"+1": {"no_atom_moved_in_this_functional": true, "nearest_atoms_Å": {"O": [1.51, 1.51, 1.51, 1.52]}, "guest_off_its_site_Å": 0.0, "largest_move_of_a_host_atom_Å": 0.13, "the_cell's_moment_μB": 0, "highest_filled_orbital": {"eV": -0.23, "percent_on_the_guest": 0}, "lowest_empty_orbital": {"eV": 8.87, "percent_on_the_guest": 2}}, "-1": {"nearest_atoms_Å": {"O": [1.53, 1.54, 1.57], "Be": [1.84, 1.84]}, "guest_off_its_site_Å": 0.8, "largest_move_of_a_host_atom_Å": 0.31, "the_cell's_moment_μB": 0, "highest_filled_orbital": {"eV": 4.44, "percent_on_the_guest": 34}, "lowest_empty_orbital": {"eV": 9.12, "percent_on_the_guest": 2}}, "-3": {"nearest_atoms_Å": {"O": [1.38], "Be": [1.76, 1.87, 1.99]}, "guest_off_its_site_Å": 1.33, "largest_move_of_a_host_atom_Å": 0.82, "the_cell's_moment_μB": 0, "highest_filled_orbital": {"eV": 4.52, "percent_on_the_guest": 30}, "lowest_empty_orbital": {"eV": 7.96, "percent_on_the_guest": 38}}, "-4": {"nearest_atoms_Å": {"O": [1.51], "Be": [1.79, 1.93, 1.95]}, "guest_off_its_site_Å": 0.89, "largest_move_of_a_host_atom_Å": 0.9, "the_cell's_moment_μB": 1, "moment_on_the_guest_μB": 0.37, "highest_filled_orbital": {"eV": 5.54, "percent_on_the_guest": 45}, "lowest_empty_orbital": {"eV": 7.67, "percent_on_the_guest": 38}}}}, "HSE06": {"moments_and_shares": "Hirshfeld's and Voronoi's, in our DFT code", "nearest_atoms_of_the_replaced_atom_Å": {"O": [1.64, 1.64, 1.64, 1.65]}, "by_charge": {"+1": {"nearest_atoms_Å": {"O": [1.5, 1.5, 1.5, 1.51]}, "guest_off_its_site_Å": 0.01, "largest_move_of_a_host_atom_Å": 0.14, "the_cell's_moment_μB": 0, "highest_filled_orbital": {"eV": -0.25, "percent_on_the_guest": 0}, "lowest_empty_orbital": {"eV": 9.9, "percent_on_the_guest": 1}}, "-1": {"nearest_atoms_Å": {"O": [1.52, 1.53, 1.55], "Be": [1.85, 1.85]}, "guest_off_its_site_Å": 0.78, "largest_move_of_a_host_atom_Å": 0.32, "the_cell's_moment_μB": 0, "highest_filled_orbital": {"eV": 4.73, "percent_on_the_guest": 34}, "lowest_empty_orbital": {"eV": 10.13, "percent_on_the_guest": 1}}, "-3": {"nearest_atoms_Å": {"O": [1.37], "Be": [1.77, 1.87, 1.99]}, "guest_off_its_site_Å": 1.33, "largest_move_of_a_host_atom_Å": 0.82, "the_cell's_moment_μB": 0, "highest_filled_orbital": {"eV": 4.76, "percent_on_the_guest": 31}, "lowest_empty_orbital": {"eV": 9.1, "percent_on_the_guest": 33}}, "-4": {"nearest_atoms_Å": {"O": [1.5], "Be": [1.79, 1.93, 1.94]}, "guest_off_its_site_Å": 0.9, "largest_move_of_a_host_atom_Å": 0.9, "the_cell's_moment_μB": 1, "moment_on_the_guest_μB": 0.44, "highest_filled_orbital": {"eV": 5.89, "percent_on_the_guest": 46}, "lowest_empty_orbital": {"eV": 8.65, "percent_on_the_guest": 38}}}}, "DD-RSH-CAM": {"moments_and_shares": "Hirshfeld's and Voronoi's, in our DFT code", "nearest_atoms_of_the_replaced_atom_Å": {"O": [1.64, 1.64, 1.64, 1.65]}, "by_charge": {"+1": {"nearest_atoms_Å": {"O": [1.5, 1.5, 1.5, 1.5]}, "guest_off_its_site_Å": 0.01, "largest_move_of_a_host_atom_Å": 0.15, "the_cell's_moment_μB": 0, "highest_filled_orbital": {"eV": -0.27, "percent_on_the_guest": 0}, "lowest_empty_orbital": {"eV": 12.06, "percent_on_the_guest": 1}}, "-1": {"nearest_atoms_Å": {"O": [1.52, 1.52, 1.55], "Be": [1.85, 1.85]}, "guest_off_its_site_Å": 0.78, "largest_move_of_a_host_atom_Å": 0.33, "the_cell's_moment_μB": 0, "highest_filled_orbital": {"eV": 5.2, "percent_on_the_guest": 34}, "lowest_empty_orbital": {"eV": 12.28, "percent_on_the_guest": 1}}, "-3": {"nearest_atoms_Å": {"O": [1.35], "Be": [1.78, 1.87, 1.99]}, "guest_off_its_site_Å": 1.35, "largest_move_of_a_host_atom_Å": 0.82, "the_cell's_moment_μB": 0, "highest_filled_orbital": {"eV": 5.31, "percent_on_the_guest": 32}, "lowest_empty_orbital": {"eV": 11.2, "percent_on_the_guest": 36}}, "-4": {"nearest_atoms_Å": {"O": [1.49], "Be": [1.79, 1.94, 1.95]}, "guest_off_its_site_Å": 0.9, "largest_move_of_a_host_atom_Å": 0.9, "the_cell's_moment_μB": 1, "moment_on_the_guest_μB": 0.45, "highest_filled_orbital": {"eV": 6.37, "percent_on_the_guest": 47}, "lowest_empty_orbital": {"eV": 10.97, "percent_on_the_guest": 37}}}}}, "structure": {"host": {"relaxed_in": "r²SCAN", "relaxed_by": "our DFT code", "cell": {"a": 2.691, "c": 4.371}, "sites": [["Be", "2b", "1/3", "2/3", 0], ["O", "2b", "1/3", "2/3", 0.3777]], "starting_structure": "a measured one from the Crystallography Open Database"}, "defect_in_r²SCAN": {"supercell_vectors_Å": [[6.727, 6.991, 0.0], [-2.691, 9.321, 0.0], [4.036, 2.33, 8.741]], "the_16_nearest_atoms_from_the_guest_by_charge_Å": {"+1": [["O", 0.0, 1.43, -0.5], ["O", 1.24, -0.71, -0.5], ["O", -1.24, -0.71, -0.5], ["O", 0.0, 0.0, 1.52], ["Be", -1.37, -0.79, 2.18], ["Be", 1.37, -0.79, 2.18], ["Be", 0.0, 1.58, 2.18], ["Be", 2.7, 0.03, 0.01], ["Be", -1.33, -2.35, 0.01], ["Be", 1.33, -0.77, -2.22], ["Be", 0.0, 1.54, -2.22], ["Be", -2.7, 0.02, 0.01], ["Be", -1.38, 2.33, 0.01], ["Be", -1.33, -0.77, -2.22], ["Be", 1.37, 2.33, 0.01], ["Be", 1.33, -2.35, 0.01]], "-1": [["O", 1.32, 0.15, -0.77], ["O", -1.32, 0.15, -0.78], ["O", 0.0, 0.72, 1.39], ["Be", 1.06, -1.51, -0.08], ["Be", -1.06, -1.5, -0.08], ["Be", -1.36, -0.04, 2.01], ["Be", 1.37, -0.05, 2.01], ["O", -1.37, -1.61, 1.55], ["O", 1.38, -1.61, 1.55], ["O", 0.01, 2.51, -0.79], ["O", -0.01, -2.51, -0.81], ["Be", 1.32, 0.04, -2.39], ["Be", -1.33, 0.04, -2.4], ["Be", 2.67, 0.83, -0.2], ["Be", -2.67, 0.82, -0.2], ["Be", 0.0, 2.32, 1.91]], "-3": [["O", -0.86, 1.04, -0.29], ["Be", -0.61, -1.5, 0.7], ["Be", -0.67, 0.37, -1.71], ["Be", 0.45, -1.43, -1.31], ["O", 1.99, 0.22, 0.03], ["Be", -0.56, 0.18, 1.97], ["O", 0.7, -2.26, 0.09], ["Be", 1.94, -1.3, 0.59], ["Be", 1.86, 0.31, -1.57], ["Be", -2.17, 1.26, 0.47], ["O", 0.64, 1.16, -2.29], ["O", 0.64, 1.06, 2.36], ["O", -0.84, -1.27, -2.27], ["O", -0.74, -1.44, 2.3], ["O", -2.06, -2.04, 0.02], ["O", 0.65, 2.86, -0.06]], "-4": [["O", -0.99, -0.59, -0.98], ["Be", -0.5, -0.29, 1.69], ["Be", -1.88, 0.43, -0.04], ["Be", -0.59, -1.85, -0.05], ["Be", 1.45, -1.29, 0.06], ["Be", -0.39, 1.91, 0.08], ["O", 0.84, 0.48, 2.19], ["Be", -0.62, -0.36, -2.43], ["O", 0.85, 2.28, -0.72], ["O", 2.42, -0.42, -0.73], ["O", -0.65, -2.0, 1.68], ["O", -2.05, 0.44, 1.69], ["O", 0.69, -2.64, -0.63], ["O", -1.92, 1.97, -0.63], ["O", 0.77, 0.43, -2.79], ["Be", 2.15, -0.35, 2.2]]}}}, "notes": {"on all the methods": ["Charges from +1 to −4 were calculated, in a supercell of 104 atoms whose images lie 9.7 Å apart. There, at one mean-value k-point, away from Γ, VASP relaxed 31 defect structures with PBEsol, and then, with r²SCAN, the best at each charge that the defect held. A relaxation stops, often at its first step in the second functional, once it is predicted to gain under 4 meV more in the first or 8 meV in the second (16 after its first step), and that gain is counted. One that runs out of steps may have up to 50 meV left. The size correction (after Kumagai and Oba) uses a static permittivity of 6.7 to 7.5 by axis. Of the structures in PBEsol, 16 began from random distortions, at charges of +1 and −1. Where PBEsol left other forms near the best there, the lowest few were relaxed in r²SCAN too. Last, four in PBEsol began from the best structure of a nearby charge. That stage found no clearly lower state that is counted. After all that, three more structures were supplied, since other runs of ours suggested a lower state or a further stable charge. At −2, −3 and −4 there were three from a separate search of ours for the same defect, in r²SCAN and HSE06, whose moves of the atoms were copied from a wider supercell. Each was relaxed in r²SCAN in the first supercell and, if it was sound there, in the larger one, which decides. At −2, −3 and −4 it gave the only state that the defect holds by itself in r²SCAN. This study's search in PBEsol hadn't reached −2, −3 and −4. No such find was supplied at other charges, whose changes in the larger supercell stay as they were.", "Only the nearest neighbours are listed, so longer bonds may be left out.", "Every value leaves out spin–orbit coupling, which in r²SCAN hardly changes the host's gap.", "The host was relaxed with its symmetry kept. On a coarser k-mesh that both codes took, VASP's gap with the supercell's PAW files differs from our DFT code's in HSE06 by +0.000 eV (+0.0%), and in DD-RSH-CAM by −0.006 eV (−0.1%).", "DD-RSH-CAM's share of exact exchange comes from the electronic permittivity in r²SCAN, and wasn't made self-consistent. Fitted to the screening in the random-phase approximation on r²SCAN's bands, its inverse range is 1.55 Å⁻¹.", "The search can still miss a lower structure. In 91 settled defects of a random sample, twelve further random starting structures at each charge that they held lowered the least energy at some Fermi level by over 0.1 eV in 11, in r²SCAN's first supercell. The median of those falls was 0.4 eV (17% of the gap), and the largest 1.9 eV. Counting unstable charges too, 27 of 424 states fell by over 0.1 eV. This record's values include no such further random structures.", "To scale any error here, 0.1 eV is 1% of this crystal's gap in HSE06. The tests and other runs of ours that the methods' notes cite mostly used earlier builds of the programs."], "on r²SCAN": ["Aligned by the mean electrostatic potential, HSE06's valence-band top lies 0.89 eV below r²SCAN's, and its conduction-band bottom 0.10 eV above r²SCAN's, whose gap is 8.57 eV with the supercell's settings. Unless it is said below, a deep level stays put while those edges move, so its depth changes by that edge's shift.", "With r²SCAN, VASP also relaxed the states that are stable or nearly so in a larger supercell, of 224 atoms whose images lie 12.5 Å apart, and corrected them likewise. That changed their energies by −0.03 eV at +1, −0.02 eV at 0, −0.11 eV at −1, −0.25 eV at −2, −0.24 eV at −3 and −0.91 eV at −4. The results include those changes, while the structures and the relaxation that follows a capture are the first cell's. Any other charge takes the change of the nearest one that was repeated. Counting from the valence-band top, the first cell alone gave (+1/−1) at 7.57 eV; (−1/−3) at 8.56 eV; (−3/−4) at 9.56 eV. A still larger cell might move (−3/−4) by up to as much again, either way.", "The level (+1/−1) takes more than one electron at once (negative U), and there the charge 0 lies 0.57 eV higher. The level (−1/−3) takes more than one electron at once (negative U), and there the charge −2 lies 0.34 eV higher.", "At a charge of +1, it has 4 O at 1.51 Å, where Be had 4 O at 1.64 Å. At a charge of −1, it has 3 O at 1.53 to 1.57 Å and 2 Be at 1.84 Å, where Be had 4 O at 1.64 Å (of which 1 O is now 2.63 Å away), and lies 0.8 Å off the site. At a charge of −3, it has 1 O at 1.38 Å, where Be had 4 O at 1.64 Å (of which 3 O are now 2.00 to 2.94 Å away), and lies 1.3 Å off the site, and one O atom has moved 0.8 Å off its site. At a charge of −4, with one unpaired electron and 52% of the atoms' spin on one B, it has 1 O at 1.51 Å and 1 Be at 1.79 Å, where Be had 4 O at 1.64 Å (of which 3 O are now 2.39 to 2.56 Å away), and lies 0.9 Å off the site, and 2 Be atoms have moved 0.9 Å towards the defect's site.", "At a charge of −3 the defect can capture a hole from the valence-band top, which frees 8.15 eV. The atoms then move, by 5.6 amu^½ Å in mass-weighted distance, and give 2.29 eV to phonons, so the emission peaks at 5.86 eV. Of that relaxation, 0.14 eV is the correction for the cell's size, mostly for the ions' polarisation beyond it. The motion and its forces are only those within the cell. By the forces that set off that motion, the phonons' mean energy is 85 meV. That makes the band 1.04 eV wide at half its height in the cold, and 1.08 eV at 300 K. The two states' parabolas cross 3.7 eV up, which is the classical barrier to capture without light. Any error in HSE06's gap passes into these energies. This capture is at the level (−2/−3), 8.15 eV above the valence-band top and 1.42 eV below the conduction-band bottom. That isn't among the levels above, since the state at a charge of −2 misses being stable by 0.34 eV where it comes nearest. In that state, with one unpaired electron and 49% of the atoms' spin on one B, it has 2 O at 1.42 to 1.61 Å, where Be had 4 O at 1.64 Å (of which 2 O are now 2.40 to 2.78 Å away), and lies 1.0 Å off the site. Stiff modes rule the phonons' mean energy, and far softer ones the atoms' motion, so that Huang–Rhys factor can't be trusted. The hole is taken from its band's edge, though by this method it first traps itself in this crystal, by 0.62 eV, which would lower the zero-phonon line by as much. In our tests of an earlier version of this method in GaN, emission peaks were 0.15 to 0.9 eV too low, or 4 to 26% of its gap.", "The study stops at a charge of −4, though the defect may have room for more electrons. So a level may be missing, and the formation energy too high where the Fermi level is high.", "O₂ is taken as no richer than at 1000 K and 1 bar, and all else is at 0 K. With the Fermi level less than 3.91 eV above the valence-band top, or less than 0.31 eV below the conduction-band bottom, its energy is below zero, so it would form until it had pushed the Fermi level back.", "The size correction reaches 4.7 eV in the first supercell, so the energy at a charge of −3 and −4 is less sure. HSE06 often makes so wide a gap too narrow, by a few tenths of an eV or, in the widest, by over 2 eV, so levels may lie further from one edge or both than is given, and one just inside the true gap may be missed. The edges' error also passes into the formation energies of charged states, and of those with a shallow or localised carrier.", "The chemical potentials rest on energies at 0 K in r²SCAN, by our DFT code, of the elements, the host and any competing phases, each relaxed within its symmetry and searched for lower magnetic states in small cells. Those phases were picked from lists of known and predicted crystals by earlier calculations and learned potentials' estimates, so one may have been missed. Unmeasured cells that seem to be only the host with a little of the guest weren't counted.", "The potentials depend on a compound of which our lists have no measured structure. If it isn't really so stable, the defect would usually cost less."], "on HSE06": ["Our DFT code then relaxed the perfect cell and six of the defect's structures in HSE06, on the same lattice. The perfect cell's atoms hardly moved. The valence-band top and the gap of 9.56 eV are HSE06's by our DFT code for the crystal's own cell, whose atoms were relaxed likewise, but on a k-mesh and with its symmetry kept. That hardly changed the gap.", "At each structure's end our DFT code searched for a lower electronic state, with the net spin free. The atoms were held in that search, so it can miss a state that is lower only once they have moved. For the states that count it found none more than 0.03 eV lower.", "Last, this hybrid relaxed the defect straight from each supplied structure. At −2, −3 and −4 that gave the state that counts, whose gain on relaxing is from there.", "With r²SCAN, VASP also relaxed the states that are stable or nearly so in a larger supercell, of 224 atoms whose images lie 12.5 Å apart, and corrected them likewise. That changed their energies by −0.03 eV at +1, −0.02 eV at 0, −0.11 eV at −1, −0.25 eV at −2, −0.24 eV at −3 and −0.91 eV at −4. HSE06 wasn't run in that cell, and its energies at those charges are given the same changes. A still larger cell might move a level by up to as much again, either way. Any other charge takes the change of the nearest one that was repeated.", "As the Fermi level rises through the gap, the defect's charge goes from +1 to −1, then −3, then −4. (+1/−1) lies 7.41 eV above the valence-band top and 2.16 eV below the conduction-band bottom. It takes more than one electron at once (negative U), and there the charge 0 lies 0.69 eV higher. (−1/−3) lies 8.32 eV above the valence-band top and 1.24 eV below the conduction-band bottom. It takes more than one electron at once (negative U), and there the charge −2 lies 0.47 eV higher. (−3/−4) lies 8.84 eV above the valence-band top and 0.73 eV below the conduction-band bottom.", "Counting from the valence-band top, the study from r²SCAN's energies, in the same gap, has (+1/−1) at 7.53 eV; (−1/−3) at 8.49 eV; (−3/−4) at 8.88 eV.", "At a charge of +1, it has 4 O at 1.50 Å, where Be had 4 O at 1.64 Å. At a charge of −1, it has 3 O at 1.52 to 1.55 Å and 2 Be at 1.85 Å, where Be had 4 O at 1.64 Å (of which 1 O is now 2.62 Å away), and lies 0.8 Å off the site. At a charge of −3, it has 1 O at 1.37 Å, where Be had 4 O at 1.64 Å (of which 3 O are now 1.99 to 2.94 Å away), and lies 1.3 Å off the site, and one O atom has moved 0.8 Å off its site. At a charge of −4, with one unpaired electron and 44% of the atoms' spin on one B, it has 1 O at 1.50 Å and 1 Be at 1.79 Å, where Be had 4 O at 1.64 Å (of which 3 O are now 2.39 to 2.57 Å away), and lies 0.9 Å off the site, and 2 Be atoms have moved 0.9 Å towards the defect's site.", "The defect's own relaxation in HSE06 gained 0.01 eV at +1, 0.01 eV at 0, 0.01 eV at −1, 0.15 eV at −2, 0.17 eV at −3 and 0.44 eV at −4.", "The following capture's numbers are only for information, and aren't settled, since one of its two states isn't counted as stable. At a charge of −3 the defect can capture a hole from the valence-band top, which frees 7.85 eV. The atoms then move, by 5.6 amu^½ Å in mass-weighted distance, and give 2.24 eV to phonons, so the emission peaks at 5.61 eV. Of that relaxation, 0.12 eV is the correction for the cell's size, mostly for the ions' polarisation beyond it. The motion and its forces are only those within the cell. By the forces that set off that motion, the phonons' mean energy is 86 meV, and so the Huang–Rhys factor is 26. That makes the band 1.03 eV wide at half its height in the cold, and 1.07 eV at 300 K. The two states' parabolas cross 3.5 eV up, which is the classical barrier to capture without light. Any error in HSE06's gap passes into these energies. This capture is at the level (−2/−3), 7.85 eV above the valence-band top and 1.72 eV below the conduction-band bottom. That isn't among the levels above, since the state at a charge of −2 misses being stable by 0.47 eV where it comes nearest. In that state, with one unpaired electron and 37% of the atoms' spin on one B, it has 2 O at 1.41 to 1.60 Å, where Be had 4 O at 1.64 Å (of which 2 O are now 2.40 to 2.79 Å away), and lies 1.0 Å off the site.", "The study stops at a charge of −4, though the defect may have room for more electrons. So a level may be missing where the Fermi level is high.", "HSE06 often makes so wide a gap too narrow, by a few tenths of an eV or, in the widest, by over 2 eV, so levels may lie further from one edge or both than is given, and one just inside the true gap may be missed."], "on DD-RSH-CAM": ["Our DFT code then relaxed the perfect cell and six of the defect's structures in DD-RSH-CAM, on the same lattice. The perfect cell's atoms hardly moved. The valence-band top and the gap of 11.66 eV are DD-RSH-CAM's by our DFT code for the crystal's own cell, whose atoms were relaxed likewise, but on a k-mesh and with its symmetry kept. That narrowed the gap by 0.01 eV. DD-RSH-CAM's share of exact exchange falls from 100% at short range to 34% at long range, which is the inverse of the crystal's electronic permittivity, and is half way between at 0.3 Å.", "At each structure's end our DFT code searched for a lower electronic state, with the net spin free. The atoms were held in that search, so it can miss a state that is lower only once they have moved. For the states that count it found none more than 0.03 eV lower.", "Last, this hybrid relaxed the defect straight from each supplied structure. At −2, −3 and −4 that gave the state that counts, whose gain on relaxing is from there.", "With r²SCAN, VASP also relaxed the states that are stable or nearly so in a larger supercell, of 224 atoms whose images lie 12.5 Å apart, and corrected them likewise. That changed their energies by −0.03 eV at +1, −0.02 eV at 0, −0.11 eV at −1, −0.25 eV at −2, −0.24 eV at −3 and −0.91 eV at −4. DD-RSH-CAM wasn't run in that cell, and its energies at those charges are given the same changes. A still larger cell might move a level by up to as much again, either way. Any other charge takes the change of the nearest one that was repeated.", "As the Fermi level rises through the gap, the defect's charge goes from +1 to −1, then −3, then −4. (+1/−1) lies 8.92 eV above the valence-band top and 2.74 eV below the conduction-band bottom. It takes more than one electron at once (negative U), and there the charge 0 lies 0.67 eV higher. (−1/−3) lies 9.69 eV above the valence-band top and 1.97 eV below the conduction-band bottom. It takes more than one electron at once (negative U), and there the charge −2 lies 0.44 eV higher. (−3/−4) lies 10.16 eV above the valence-band top and 1.50 eV below the conduction-band bottom.", "Counting from the valence-band top, the study from r²SCAN's energies, in HSE06's gap of 9.6 eV, has (+1/−1) at 7.53 eV; (−1/−3) at 8.49 eV; (−3/−4) at 8.88 eV. That puts (+1/−1) 2.04 eV, (−1/−3) 1.07 eV and (−3/−4) 0.68 eV below HSE06's conduction-band bottom.", "At a charge of +1, it has 4 O at 1.50 Å, where Be had 4 O at 1.64 Å. At a charge of −1, it has 3 O at 1.52 to 1.55 Å and 1 Be at 1.85 Å, where Be had 4 O at 1.64 Å (of which 1 O is now 2.65 Å away), and lies 0.8 Å off the site. At a charge of −3, it has 1 O at 1.35 Å, where Be had 4 O at 1.64 Å (of which 3 O are now 2.08 to 2.96 Å away), and lies 1.3 Å off the site, and one O atom has moved 0.8 Å off its site. At a charge of −4, with one unpaired electron and 45% of the atoms' spin on one B, it has 1 O at 1.49 Å and 1 Be at 1.79 Å, where Be had 4 O at 1.64 Å (of which 3 O are now 2.41 to 2.58 Å away), and lies 0.9 Å off the site, and 2 Be atoms have moved 0.9 Å towards the defect's site.", "The defect's own relaxation in DD-RSH-CAM gained 0.02 eV at +1, 0.03 eV at 0, 0.03 eV at −1, 0.15 eV at −2, 0.19 eV at −3 and 0.45 eV at −4.", "The following capture's numbers are only for information, and aren't settled, since one of its two states isn't counted as stable. At a charge of −3 the defect can capture a hole from the valence-band top, which frees 9.26 eV. The atoms then move, by 5.6 amu^½ Å in mass-weighted distance, and give 2.28 eV to phonons, so the emission peaks at 6.97 eV. Of that relaxation, 0.12 eV is the correction for the cell's size, mostly for the ions' polarisation beyond it. The motion and its forces are only those within the cell. By the forces that set off that motion, the phonons' mean energy is 91 meV, and so the Huang–Rhys factor is 25. That makes the band 1.07 eV wide at half its height in the cold, and 1.11 eV at 300 K. The two states' parabolas cross 5.3 eV up, which is the classical barrier to capture without light. Any error in DD-RSH-CAM's gap passes into these energies. This capture is at the level (−2/−3), 9.26 eV above the valence-band top and 2.41 eV below the conduction-band bottom. That isn't among the levels above, since the state at a charge of −2 misses being stable by 0.44 eV where it comes nearest. In that state, with one unpaired electron and 38% of the atoms' spin on one B, it has 2 O at 1.40 to 1.60 Å, where Be had 4 O at 1.64 Å (of which 2 O are now 2.43 to 2.81 Å away), and lies 1.0 Å off the site.", "The study stops at a charge of −4, though the defect may have room for more electrons. So a level may be missing where the Fermi level is high.", "In our tests on oxides of Zn, Cd or main-group metals, DD-RSH-CAM's gap was usually wider than the measured one, in nine of them by 0.7 eV on average. So this gap may be too wide, and levels may lie nearer one edge or both than is given."]}, "run_times": ["HSE06 single point, with a search for lower states, in our DFT code, 2 runs (104 atoms): 123 to 451 s each on 8 vCPUs (AMD EPYC, Intel Xeon).", "HSE06 relaxation, with a search for lower states, in our DFT code, 7 runs (104 atoms): 90 to 645 s each on 8 vCPUs (AMD EPYC, Intel Xeon).", "HSE06 band edges of the host in our DFT code, 2 runs (4 atoms): 5 to 6 s each on 16 vCPUs (AMD EPYC).", "HSE06 relaxation of the host's own cell in our DFT code (4 atoms): 7 s on 8 vCPUs (AMD EPYC).", "DD-RSH-CAM single point, with a search for lower states, in our DFT code, 2 runs (104 atoms): 230 to 769 s each on 8 vCPUs (AMD EPYC, Intel Xeon).", "DD-RSH-CAM relaxation, with a search for lower states, in our DFT code, 7 runs (104 atoms): 180 to 898 s each on 8 vCPUs (AMD EPYC, Intel Xeon).", "DD-RSH-CAM band edges of the host in our DFT code (4 atoms): 6 s on 16 vCPUs (AMD EPYC).", "DD-RSH-CAM relaxation of the host's own cell in our DFT code (4 atoms): 14 s on 8 vCPUs (AMD EPYC).", "DD-RSH-CAM band edges of the host in our DFT code (4 atoms): 28 s on 8 vCPUs (Intel Xeon).", "HSE06 single point of a reference in our DFT code, 2 runs (2 to 12 atoms): 10 to 20 s each on 8 vCPUs (AMD EPYC).", "r²SCAN single point, with a search for lower states, in our DFT code, 5 runs (104 atoms): 42 to 95 s each on 8 vCPUs (AMD EPYC, Intel Xeon).", "r²SCAN single point of a reference in our DFT code, 2 runs (2 to 12 atoms): 3 to 4 s each on 8 vCPUs (AMD EPYC).", "G₀W₀ of the host in our DFT code (4 atoms): 12 s on 16 vCPUs (Intel Xeon).", "G₀W₀ of a doped supercell in our DFT code (104 atoms): 84 s on 16 vCPUs (AMD EPYC)."]}